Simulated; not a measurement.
{"formula": "Li2BaSe2", "space_group": "I4/mmm", "property": "relaxed structure and formation energy", "method": {"name": "r²SCAN", "program": "dft", "known_error": "On compounds other than oxides and halides in our tests, it missed measured formation enthalpies by 0.06 eV per atom and volumes by 1.6% on average. Its competing phases and elements may have used any of our builds. Put on one zero, their energies agreed within 0.13 meV per atom in nine of ten, but about one magnetic run in fifty ended in another state."}, "notes": ["A learned potential took the relaxation's first steps, and DFT finished it. No distortion of lower symmetry was looked for, except any that an order of spins or orbitals brings, so the crystal may be unstable against one.", "The hull is built from a list of measured and predicted phases of these elements, in the same method. Most of those were relaxed by a learned potential and then loosely by DFT, which in a few left the potential's cell as it was.", "The formation energy is relative to bcc Li, bcc Ba and trigonal Se.", "Our list of phases has no other structure of this formula, so none was compared.", "The gap in r²SCAN is typically 20 to 30% too narrow, by our tests."], "values": {"formation_energy_eV_per_atom": -1.782, "energy_above_hull_meV_per_atom": 31, "cohesive_energy_eV_per_atom": 3.83, "band_gap_eV": 2.12, "gap_is_direct": true, "least_direct_gap_eV": 2.12, "density_g_per_cm3": 4.44, "volume_Å3_per_atom": 23.11, "magnetic_order": "none", "dimensions_of_bonding": 3, "is_polar": false, "nearest_neighbours_Å": {"Li–Se": 2.56, "Ba–Se": 3.47}, "neighbours": {"Li": "4 Se at 2.56 Å [LiSe₄ tetrahedron]", "Ba": "8 Se at 3.47 Å [BaSe₈ cube]", "Se": "4 Li at 2.56 Å and 4 Ba at 3.47 Å"}, "shortest_distances_of_other_pairs_Å": {"Li–Li": 2.92, "Li–Ba": 3.96}, "lowest_mixture_of_other_formulas": [{"formula": "Li2Se", "space_group": "Fm-3m", "share_of_atoms": 0.6, "formation_energy_eV_per_atom": -1.429, "structure_is_from": "the Materials Project"}, {"formula": "BaSe", "space_group": "Fm-3m", "share_of_atoms": 0.4, "formation_energy_eV_per_atom": -2.389, "structure_is_from": "the Materials Project"}], "energy_above_that_mixture_meV_per_atom": 31}, "structure": {"cell": {"a": 4.133, "c": 13.531}, "sites": [["Li", "4d", 0, 0.5, 0.25], ["Ba", "2a", 0, 0, 0], ["Se", "4e", 0, 0, 0.3622]], "relaxed_in": "r²SCAN", "before_relaxation": {"source": "a calculated one from the Alexandria database", "space_group": "I4/mmm", "cell": {"a": 4.167, "c": 13.574}, "sites": [["Li", "4d", 0, 0.5, 0.25], ["Ba", "2a", 0, 0, 0], ["Se", "4e", 0, 0, 0.3626]]}}, "notes_on_the_results": {"notes": ["Through its 4 Se, Li shares edges with 4 Li and 4 Ba, and corners with 4 Li (Li–Se–Li 107°) and 8 Ba. Through its 8 Se, Ba shares faces with 4 Ba, edges with 8 Li and 4 Ba, and corners with 16 Li.", "The relaxed crystal is itself among the listed phases, one from Alexandria.", "No moments survive from a start with parallel spins.", "The band gap is direct, at Γ."]}, "run_times": {"relaxation_and_ground_state": ["The learned potential PET-MAD, first guess at the structure, which DFT may not use (5 atoms): 9 s on 4 vCPUs (AMD EPYC).", "r²SCAN single point, 2 runs (5 atoms): 4 s (400 k-points) and 5 s (72 k-points, spin-polarised) on 4 vCPUs.", "r²SCAN relaxation (5 atoms, 72 k-points, 6 steps): 4 s on 4 vCPUs (Intel Xeon 6975P-C).", "r²SCAN single point with band energies, 2 runs (5 atoms, 72 k-points): 4 s (bands at 3 k-points) and 8 s (bands at 60 k-points) on 4 vCPUs (Intel Xeon).", "Together these used 2.3 vCPU-minutes."]}}